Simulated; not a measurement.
{"formula": "Cs2Pu2HfSe6", "space_group": "C2/m", "property": "band gap", "method": {"name": "HSE06, without phonons or spin–orbit coupling", "program": "dft", "known_error": "We have no test on such magnets, and in our tests on four magnetic dioxides of actinides HSE06 missed the measured gap by 0.3 eV on average."}, "notes": ["The least direct gap is taken within one spin.", "Spin–orbit coupling, which is left out, splits a partly filled f shell, and may change this gap markedly.", "Coordinates of k are in the reciprocal axes of the conventional cell.", "The remaining notes are on the crystal's structure and ground state.", "A partly filled 5f shell has several states in r²SCAN, and a calculation can end in one that is up to 0.1 eV per atom above the lowest, with another gap and another ranking of the magnetic orders.", "r²SCAN puts the filled 5f levels of plutonium too high and the empty ones too low, so the real gap may be much wider than r²SCAN's.", "r²SCAN+rVV10 can choose the wrong magnetic order, or give one to a crystal that really has none."], "caution": "The crystal's structure or ground state is in some doubt; see the notes after the results.", "values": {"band_gap_eV": 1.6, "gap_type": "indirect", "valence_top_at": "Γ", "conduction_bottom_at": "zone-boundary point k = (0, 1, 0)", "least_direct_gap_eV": 2.15, "least_direct_gap_at": "Γ", "band_gap_with_spin_orbit_eV": null}, "structure": {"cell": {"a": 7.23, "b": 12.313, "c": 8.783, "beta": 106.5}, "sites": [["Cs", "4g", 0, 0.172, 0], ["Pu", "4h", 0, 0.333, 0.5], ["Hf", "2c", 0, 0, 0.5], ["Se", "4i", 0.2458, 0, 0.3189], ["Se", "8j", 0.2198, 0.1544, 0.6832]], "relaxed_in": "r²SCAN+rVV10", "starting_structure": "a calculated one from the Alexandria database"}, "ground_state": {"method": "r²SCAN+rVV10", "program": "dft", "energy_above_hull_meV_per_atom": 10, "band_gap_eV": 0.56, "band_gap_with_spin_orbit_eV": 0.55, "magnetic_order": "ferromagnetic", "kind_of_order_is_decided_in_this_method": false}, "notes_on_the_results": {"notes": ["Both edges belong to the majority spin.", "HSE06 with spin–orbit coupling isn't set up here for magnets. The change that the coupling makes in r²SCAN+rVV10 would leave a gap of 1.59 eV, but what it does to this partly filled shell there needn't hold in HSE06.", "The remaining notes are on the crystal's structure and ground state.", "The ground state's moments on plutonium are the spins alone, without the orbital moments that spin–orbit coupling brings. The real moments on plutonium, and their order, may be quite different, or they may vanish.", "The magnetic order is undecided, since the lowest states are too close to rank with confidence.", "The gap depends on the order: in r²SCAN+rVV10 and on the same k-points, another state, with opposed spins and no net moment, has a gap that is 0.33 eV wider."]}, "run_times": {"this_property": ["HSE06 single point with band energies, 2 runs (11 atoms, 3×3×3 k-mesh, bands at 5 k-points, spin-polarised): 8.3 to 8.4 min each on 16 vCPUs (Intel Xeon).", "PBEsol+U single point, 2 runs (11 atoms, 8 k-points, spin-polarised): 16 to 42 s each on 4 vCPUs (Intel Xeon).", "PBEsol+U search for the lowest filling of the orbitals (11 atoms, 8 k-points, spin-polarised, light settings): 1.8 min on 4 vCPUs (Intel Xeon).", "Together these used 4.6 vCPU-hours."]}}